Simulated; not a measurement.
{"material": "amorphous Al₄₀Ta₃₅Hf₂₅ oxide", "family": "amorphous high-κ oxides", "design": {"base": "Al", "second": "Hf", "second_percent": 25, "third": "Ta", "third_percent": 35, "fourth": null, "fourth_percent": 0, "nitrogen": 0}, "nominal_atomic_percent": {"Al": 13.45, "Hf": 8.4, "O": 66.39, "Ta": 11.76}, "method": "One cell of this glass, which learned potentials quenched from the melt and DFT then relaxed. One cell's values scatter about the glass's. Springs kept the hot anions from pairing. So fast a quench leaves more disorder than a real glass has, and the composition may really crystallise or unmix. VASP then calculated the cells in r²SCAN+rVV10 at one k-point, without spin. A cell counts as relaxed if no force is over 0.15 eV/Å. A learned potential proposes how the ions follow a strain or a field, and directions in which it slides are pinned. That can leave one cell's modulus a fifth too high. The moduli are Voigt's averages, an upper bound. Neighbours are counted within 1.32 times the cation's usual distance to its three nearest anions, and their means are over the cations. The mean bond length averages each kind of bond's median. The formation energy is from the elements' crystals and molecules, whose runs had their own cutoff and k-meshes, with no correction. The electrons' responses are plain r²SCAN's. The spectrum is of independent electrons on a finer mesh, with the empty bands raised by HSE06's shift. Tauc's line is fitted where α is 30,000 to 200,000 per cm, and no gap is given where it ends well below the cells' lowest transitions. The index is at 633 nm, from ε∞ in a finite field, with that spectrum's dispersion.", "check_against_measurements": {"summary": "Against measurements on dense films and bulk glasses of oxides and oxynitrides, this method's mean error, and its root-mean-square error in a change, were: density 1% low and 5% (45 cases); Young's modulus 18% low and 21% (29 cases); index 1% high and 3% (34 cases); dielectric constant κ 3% low and 37% (76 cases); Tauc gap 13% low and 23% (31 cases, and 1 with no value). Over amorphous materials of all sorts, they were 1% high and 2% for 50 bond lengths, and 1% high and 13% for 53 coordination numbers. No formation energy or thermal conductivity was compared.", "properties": {"density": {"bar": "met", "least_change_taken_as_resolved": "12%"}, "Young's modulus": {"bar": "missed, with an error in a change of 21% (23% among films), against a bar of 11% and 64% for predicting no change", "least_change_taken_as_resolved": "26%"}, "refractive index": {"bar": "missed, with an error in a change of 4.1% among films, against a bar of 3.5% and 19% for predicting no change", "least_change_taken_as_resolved": "7%"}, "dielectric constant κ": {"bar": "missed, with an error in a change of 37% (45% among films), against a bar of 15% and 90% for predicting no change", "least_change_taken_as_resolved": "57%"}, "Tauc gap": {"bar": "missed, with an error in a change of 23%, against a bar of 9% and 39% for predicting no change", "least_change_taken_as_resolved": "26%"}, "mean bond length": {"bar": "missed, with an error in a change of 2.7% among films, against a bar of 2% and 22% for predicting no change", "least_change_taken_as_resolved": "4%"}, "mean coordination number": {"bar": "missed, with an error in a change of 13% (15% among films), against a bar of 10% and 69% for predicting no change", "least_change_taken_as_resolved": "17%"}}}, "atoms_in_the_cell": {"Al": 12, "Hf": 8, "O": 64, "Ta": 12}, "density_g_per_cm3": 6.65, "youngs_modulus_gpa": 107.336, "mean_coordination": 5.375, "mean_bond_length_angstrom": 1.952, "formation_energy_ev_per_atom": -3.225, "bulk_modulus_gpa": 77.817, "shear_modulus_gpa": 42.255, "failures": [], "structure_from_the_learned_potential": {"cubic_cell_side_angstrom": 10.729, "positions_angstrom": {"Al": [[5.424, 2.748, 4.848], [6.111, 9.495, 6.95], [2.43, 2.819, 4.953], [4.221, 5.036, 6.403], [6.757, 4.679, 9.976], [3.93, 5.917, 9.417], [9.151, 10.023, 5.815], [3.593, 10.651, 5.241], [9.376, 4.396, 1.286], [9.218, 5.585, 8.968], [3.169, 7.604, 1.159], [10.56, 4.156, 6.677]], "Hf": [[9.005, 2.855, 4.477], [9.983, 6.6, 5.059], [6.502, 7.755, 9.423], [6.578, 8.948, 2.219], [4.373, 7.631, 3.894], [6.943, 0.415, 4.264], [10.296, 8.703, 8.264], [3.776, 2.739, 10.095]], "O": [[5.608, 3.104, 3.162], [0.253, 10.004, 3.343], [7.129, 2.412, 5.168], [4.897, 4.395, 9.53], [4.693, 8.168, 1.897], [0.26, 4.577, 1.904], [5.92, 9.896, 8.693], [5.943, 4.889, 6.417], [2.995, 6.364, 0.031], [10.501, 7.312, 3.262], [7.957, 1.688, 2.751], [7.946, 6.518, 4.892], [0.888, 0.905, 1.329], [7.372, 6.007, 8.714], [1.882, 8.903, 1.435], [4.74, 7.328, 8.841], [1.263, 7.735, 5.217], [3.748, 6.588, 5.619], [9.828, 2.491, 6.357], [6.793, 1.221, 10.712], [10.316, 4.182, 8.542], [6.761, 9.082, 0.241], [3.37, 9.473, 10.118], [6.217, 6.213, 0.241], [5.849, 8.958, 4.222], [6.586, 7.823, 7.091], [1.66, 8.26, 7.883], [4.389, 9.872, 6.701], [10.23, 6.966, 8.965], [2.638, 7.049, 2.857], [2.279, 3.121, 3.251], [7.601, 7.212, 2.229], [8.352, 8.962, 8.945], [9.074, 10.594, 0.804], [6.626, 3.818, 0.849], [4.635, 1.569, 8.624], [9.005, 5.465, 6.991], [3.968, 3.547, 5.496], [4.409, 2.017, 1.007], [0.48, 1.859, 8.658], [0.685, 5.783, 6.576], [10.455, 10.534, 6.873], [7.786, 3.455, 9.079], [5.944, 0.231, 2.425], [7.41, 10.27, 6.1], [8.729, 5.288, 10.69], [1.429, 3.22, 6.358], [8.225, 9.8, 3.145], [3.048, 9.287, 4.226], [2.632, 1.014, 9.925], [2.33, 0.229, 7.589], [4.985, 1.001, 4.897], [9.139, 0.656, 4.636], [8.286, 4.511, 2.707], [8.78, 0.893, 8.863], [0.364, 9.823, 9.768], [3.151, 5.475, 7.776], [2.239, 1.094, 5.257], [9.54, 8.312, 6.234], [10.059, 4.549, 4.879], [5.438, 5.928, 3.323], [2.11, 3.372, 0.252], [10.396, 2.172, 3.088], [9.749, 2.796, 0.446]], "Ta": [[3.91, 10.597, 8.619], [7.83, 10.54, 10.09], [1.299, 8.398, 3.374], [6.767, 5.589, 2.074], [9.649, 0.401, 2.574], [9.441, 2.633, 9.328], [1.142, 2.967, 1.802], [0.879, 1.317, 6.965], [6.166, 2.082, 1.673], [1.702, 10.366, 0.116], [7.29, 6.153, 6.58], [2.112, 6.923, 6.775]]}}, "structure_relaxed_by_dft": {"cubic_cell_side_angstrom": 10.73, "positions_angstrom": {"Al": [[5.423, 2.754, 4.863], [6.113, 9.5, 6.965], [2.427, 2.819, 4.941], [4.221, 5.036, 6.408], [6.77, 4.682, 9.979], [3.924, 5.924, 9.418], [9.149, 10.021, 5.815], [3.589, 10.651, 5.251], [9.379, 4.392, 1.278], [9.225, 5.578, 8.961], [3.164, 7.602, 1.167], [10.556, 4.161, 6.677]], "Hf": [[9.003, 2.854, 4.479], [10.0, 6.592, 5.071], [6.501, 7.759, 9.437], [6.587, 8.939, 2.229], [4.372, 7.618, 3.893], [6.937, 0.419, 4.273], [10.294, 8.71, 8.269], [3.773, 2.753, 10.071]], "O": [[5.611, 3.091, 3.171], [0.249, 10.003, 3.343], [7.127, 2.411, 5.172], [4.912, 4.412, 9.53], [4.692, 8.173, 1.898], [0.258, 4.578, 1.9], [5.923, 9.912, 8.705], [5.946, 4.892, 6.403], [2.989, 6.364, 0.034], [10.513, 7.307, 3.277], [7.965, 1.693, 2.757], [7.957, 6.517, 4.9], [0.896, 0.916, 1.326], [7.381, 6.014, 8.712], [1.889, 8.907, 1.449], [4.733, 7.337, 8.84], [1.269, 7.743, 5.233], [3.746, 6.586, 5.624], [9.814, 2.495, 6.387], [6.797, 1.24, 10.702], [10.339, 4.181, 8.542], [6.773, 9.09, 0.25], [3.354, 9.461, 10.109], [6.23, 6.222, 0.239], [5.847, 8.948, 4.217], [6.582, 7.831, 7.103], [1.653, 8.275, 7.89], [4.395, 9.879, 6.702], [10.223, 6.97, 8.964], [2.642, 7.041, 2.859], [2.29, 3.113, 3.239], [7.616, 7.206, 2.221], [8.344, 8.96, 8.947], [9.058, 10.617, 0.807], [6.632, 3.826, 0.854], [4.616, 1.598, 8.582], [9.013, 5.449, 6.999], [3.96, 3.551, 5.496], [4.419, 2.03, 0.98], [0.492, 1.849, 8.666], [0.684, 5.782, 6.585], [10.444, 10.531, 6.878], [7.789, 3.459, 9.069], [5.949, 0.233, 2.418], [7.409, 10.263, 6.098], [8.726, 5.272, 10.678], [1.415, 3.215, 6.342], [8.219, 9.811, 3.166], [3.048, 9.285, 4.234], [2.658, 1.005, 9.929], [2.319, 0.209, 7.579], [4.979, 1.001, 4.893], [9.144, 0.666, 4.647], [8.297, 4.495, 2.71], [8.786, 0.888, 8.846], [0.347, 9.823, 9.784], [3.152, 5.464, 7.785], [2.236, 1.095, 5.257], [9.531, 8.307, 6.24], [10.064, 4.544, 4.88], [5.44, 5.924, 3.332], [2.103, 3.368, 0.226], [10.402, 2.179, 3.096], [9.76, 2.797, 0.442]], "Ta": [[3.903, 10.608, 8.62], [7.823, 10.549, 10.077], [1.311, 8.402, 3.383], [6.773, 5.579, 2.077], [9.646, 0.409, 2.577], [9.449, 2.633, 9.313], [1.143, 2.965, 1.787], [0.874, 1.318, 6.956], [6.167, 2.076, 1.675], [1.704, 10.358, 0.121], [7.293, 6.16, 6.591], [2.114, 6.928, 6.79]]}}, "run_times": ["melt and quench on the learned potential PET-MAD-S 1.6 (with VASP's single points, to correct its pressure), 6 runs (96 to 104 atoms): 4,913 to 7,340 s each on 4 vCPUs (AMD EPYC).", "r²SCAN+rVV10 relaxation in VASP, 6 runs (96 to 104 atoms): 397 to 1,496 s each on 16 vCPUs (AMD EPYC, Intel Xeon).", "r²SCAN response to a field in VASP, 4 runs (98 to 104 atoms): 1,043 to 2,300 s each on 16 vCPUs (AMD EPYC, Intel Xeon).", "r²SCAN+rVV10 force constants in VASP, 4 runs (98 to 104 atoms): 430 to 864 s each on 16 vCPUs (AMD EPYC, Intel Xeon).", "r²SCAN+rVV10 elastic constants in VASP, 6 runs (96 to 104 atoms): 739 to 1,585 s each on 16 vCPUs (AMD EPYC, Intel Xeon).", "HSE06 levels in VASP, 4 runs (98 to 104 atoms): 124 to 201 s each on 16 vCPUs (AMD EPYC, Intel Xeon).", "r²SCAN optical spectrum in VASP, 4 runs (98 to 104 atoms): 492 to 1,005 s each on 16 vCPUs (AMD EPYC, Intel Xeon)."]}